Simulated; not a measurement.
{"formula": "Ti2Ni2GaSb", "space_group": "I-42d", "property": "point defect", "of": {"defect": "Ge on Sb's site"}, "method": {"name": "HSE06 supercell at one k-point, with the atoms held where r²SCAN left them after a search in PBEsol, and corrected for its size", "program": "VASP 6.6.1, with our DFT code for the band gap and the permittivities, and pydefect 0.10.1 for the correction"}, "notes": ["Charges from +1 to −1 were calculated, in a supercell of 60 atoms whose images lie 10.8 Å apart. There, at one mean-value k-point, away from Γ, VASP relaxed eight defect structures with PBEsol, and then, with r²SCAN, the best at each charge that the defect held. A relaxation stops, often at its first step in the second functional, once it is predicted to gain under 4 meV more in the first or 8 meV in the second, and that gain is counted. One that runs out of steps may have up to 50 meV left. The size correction (after Kumagai and Oba) uses a static permittivity of 28 to 29 by axis.", "This method can miss carriers that trap themselves on low-spin Co in its oxides, so it may miss one on Ni here, and a shallow level may in truth be deep.", "Only the nearest neighbours are listed, so longer bonds may be left out.", "A shallow level's depth isn't the hybrid's own, since the model takes its mass and permittivity from the study in r²SCAN.", "The remaining notes are on the crystal's structure and ground state.", "In an intermetallic compound, boride, carbide or silicide of a transition metal, the gap in r²SCAN can be too wide as well as too narrow."], "caution": "Some of these results are doubtful; see the notes after them.", "values": {"host_band_gap_eV": 0.71, "stable_charges": [0, -1], "transition_levels": [{"charges": "0/-1", "above_valence_band_eV": 0.04, "below_conduction_band_eV": 0.67, "kind": "shallow acceptor"}]}, "structure": {"cell": {"a": 5.783, "c": 11.537}, "sites": [["Ti", "8c", 0, 0, 0.2422], ["Ni", "8d", 0.2453, 0.25, 0.125], ["Ga", "4a", 0, 0, 0], ["Sb", "4b", 0, 0, 0.5]], "relaxed_in": "r²SCAN", "starting_structure": "a calculated one from the Open Quantum Materials Database"}, "ground_state": {"method": "r²SCAN", "program": "our DFT code", "energy_above_hull_meV_per_atom": 0, "magnetic_order": "none"}, "notes_on_the_results": {"notes": ["VASP then ran HSE06 on two of the defect's structures and on the perfect cell, with the atoms held. Those are the states that were stable in r²SCAN or might become so, and the hybrid hasn't tested any other charge. The valence-band top is the perfect cell's highest level, moved by r²SCAN's step from its k-point to the true top, and the gap of 0.7 eV is HSE06's by our DFT code. These values leave out spin–orbit coupling, which hardly changes the ground state's gap.", "As the Fermi level rises through the gap, the defect's charge goes from 0 to −1. (0/−1) is shallow: no deeper state of its hole was found, and a hydrogen-like model with a calculated band mass of 2.2 free-electron masses binds it by roughly 0.037 eV. No positive state was found to be stable in the gap.", "Counting from the valence-band top, the study from r²SCAN's energies, in the same gap, has (0/−1) shallow, about 0.037 eV from the valence-band top by a hydrogen-like model.", "At a charge of −1, it has 4 Ni at 2.46 Å and 6 Ti at 2.82 to 2.91 Å, where Sb had 4 Ni at 2.52 Å and 6 Ti at 2.89 to 2.97 Å.", "In HSE06 some of the charge is in a band at a charge of 0, so that state is left out.", "These further numbers aren't settled. A state at a charge of 0 isn't counted, since some of the charge is in a band. If it is counted, then by HSE06's own states, at 0 and −1, (0/−1) lies 0.09 eV above the valence-band top. The energy of so spread a hole depends on the cell. At its one k-point, the perfect crystal's highest filled level lies 0.16 eV below the valence-band top, and the hole gains up to 0.14 eV by exchange with itself."], "on_the_method": {"known_error": "Only two deep acceptors' levels were checked, which were 0.06 and 0.13 eV deeper than measured."}}, "run_times": {"this_property": ["Our DFT code, r²SCAN single point (12 atoms, 75 k-points): 10 s on 4 vCPUs (AMD EPYC).", "Our DFT code, HSE06 single point with band energies (12 atoms, 75 k-points, bands at 2 k-points): 1.9 min on 16 vCPUs (AMD EPYC).", "Our DFT code, r²SCAN single point with band energies (12 atoms, 5×5×5 k-mesh, bands at 4 k-points): 13 s on 4 vCPUs (AMD EPYC).", "Our DFT code, r²SCAN DFPT Γ-point phonons, permittivity and Born charges with their ground state (12 atoms, 200 k-points, further k-points of its own for the field's response): 89 s on 16 vCPUs (AMD EPYC).", "pydefect, finite-size charge corrections, 8 runs: 2 s each on 4 vCPUs (AMD EPYC), summing to 16 s.", "Its runs, timed or not, include those on the perfect crystal, and the semilocal search for the defect's structures."]}}